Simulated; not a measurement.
{"formula": "CeNp3O8", "space_group": "Cmmm", "property": "effective masses", "method": {"name": "r²SCAN without spin–orbit coupling or phonons, as the bare bands' conductivity masses, averaged over each edge's carriers at 300 K", "program": "The DFT code and BoltzTraP2 26.3.1"}, "notes": ["A carrier's mass is the harmonic mean over directions.", "The distance to the next band is the least at one k-point, among the states within 0.1 eV of the edge.", "A density-of-states mass is that of one band with both spins which would hold as many carriers.", "The moments are held in their order, which a real crystal may have lost at 300 K. Another order, even of nearly the same energy, can halve or double a heavy mass.", "In reality an actinide's 5f bands are much changed by spin–orbit coupling and by correlation, which are left out, so the figures for any edge that is made of them are only a rough guide.", "Coordinates of k are in the reciprocal axes of the conventional cell.", "The remaining notes are on the crystal's structure and ground state.", "r²SCAN leaves the 4f electron of trivalent Ce at the Fermi level, which can make an insulator a metal. A partly filled 4f shell has several states in r²SCAN, and a calculation can end in one that is up to 0.1 eV per atom above the lowest.", "A partly filled 5f shell has several states in r²SCAN, and a calculation can end in one that is up to 0.1 eV per atom above the lowest, with another gap and another ranking of the magnetic orders.", "The ground state's moments on neptunium are the spins alone, without the orbital moments that spin–orbit coupling brings. The real moments on neptunium, and their order, may be quite different, or they may vanish.", "r²SCAN puts the filled 5f levels of neptunium too high and the empty ones too low, so the real gap may be much wider than r²SCAN's, as it was by 1.5 to 2 eV in our tests of three dioxides.", "With spin–orbit coupling a gap in r²SCAN is usually too narrow, so it needn't be nearer the real one than the gap without.", "r²SCAN can choose the wrong magnetic order, or give one to a crystal that really has none."], "caution": "Some of these results are doubtful; see the notes after them.", "values": {"electron_mass_mₑ": 13, "electron_masses_by_direction_mₑ": {"along c": 9.0, "along b": 15, "along a": 20}, "electron_density_of_states_mass_mₑ": 9.9, "effective_density_of_conduction_states_at_300_K_per_cm3": 7.8e+20, "conduction_bottom_at": "zone-boundary point k = (0, 0, 0.5)", "distance_to_the_next_conduction_band_of_its_spin_eV": 0.0, "distance_to_the_conduction_bottom_of_the_other_spin_eV": 0.22, "hole_mass_mₑ": 5.4, "hole_masses_by_direction_mₑ": {"along c": 4.7, "along a": 5.2, "along b": 6.4}, "hole_density_of_states_mass_mₑ": 4.0, "effective_density_of_valence_states_at_300_K_per_cm3": 2e+20, "valence_top_at": "zone-boundary point k = (0, 1, 0.5)", "distance_to_the_next_valence_band_of_its_spin_eV": 0.02, "distance_to_the_valence_top_of_the_other_spin_eV": 2.11}, "structure": {"cell": {"a": 7.675, "b": 10.856, "c": 3.841}, "sites": [["Ce", "2a", 0, 0, 0], ["Np", "2b", 0.5, 0, 0], ["Np", "4f", 0.25, 0.25, 0.5], ["O", "4j", 0, 0.1269, 0.5], ["O", "4j", 0, 0.3754, 0.5], ["O", "8p", 0.2476, 0.3742, 0]], "relaxed_in": "r²SCAN", "starting_structure": "a calculated one, made by putting other elements into a structure from the Materials Project or the Crystallography Open Database and relaxing it with the learned potential PET-OMat"}, "ground_state": {"method": "r²SCAN", "program": "dft", "energy_above_hull_meV_per_atom": 0, "magnetic_order": "ferromagnetic"}, "notes_on_the_results": {"notes": ["HSE06 puts the conduction bottom at zone-boundary point k = (0, 1, 0.5), so the electrons' masses may differ from these.", "The gap of these bands, 0.42 eV, is well under HSE06's, 2.00, so their edges may be other states than the real ones, or have other shapes.", "The conduction band may be cerium's 4f, which r²SCAN misplaces."], "on_the_method": {"known_error": "We have no test on magnets or on bands as narrow as its electrons' and holes', whose masses depend strongly on the functional, and whose real carriers often hop as small polarons."}}, "run_times": {"this_property": ["r²SCAN single point with band energies, 5 runs (12 atoms, 320 k-points, spin-polarised): from 27 s (bands at 64 k-points) to 49 s (bands at 320 k-points) on 16 vCPUs, summing to 3.1 min.", "BoltzTraP2, band interpolation and Boltzmann transport (12 atoms, 22 bands, 330 irreducible k-points): 14 s on 4 vCPUs (Intel Xeon).", "Together these used 51 vCPU-minutes."]}}